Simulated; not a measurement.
{"formula": "Ba2Se3", "space_group": "C2/m", "property": "relaxed structure and formation energy", "method": {"name": "r²SCAN+rVV10", "program": "dft", "known_error": "On compounds with a large volume per atom in our tests, it missed measured formation enthalpies by 0.06 eV per atom and volumes by 1.7% on average. Its competing phases and elements may have used one too. Put on one zero, their energies agreed within 0.13 meV per atom in nine of ten, but about one magnetic run in fifty ended in another state."}, "notes": ["A learned potential took the relaxation's first steps, and DFT finished it. No distortion of lower symmetry was looked for, except any that an order of spins or orbitals brings, so the crystal may be unstable against one.", "The hull is built from a list of measured and predicted phases of these elements, in the same method. Most of those were relaxed by a learned potential and then loosely by DFT, which in a few left the potential's cell as it was.", "A label such as Se1 counts that element's sites, in the structure's order.", "The formation energy is relative to bcc Ba and trigonal Se.", "The gap in r²SCAN+rVV10 is typically 20 to 30% too narrow, by our tests."], "values": {"formation_energy_eV_per_atom": -1.874, "energy_above_hull_meV_per_atom": 70, "cohesive_energy_eV_per_atom": 4.39, "band_gap_eV": 1.51, "gap_is_direct": false, "least_direct_gap_eV": 1.64, "density_g_per_cm3": 5.05, "volume_Å3_per_atom": 33.61, "magnetic_order": "none", "dimensions_of_bonding": 3, "is_polar": false, "nearest_neighbours_Å": {"Se–Se": 2.72, "Ba–Se": 3.23}, "neighbours": {"Ba": "8 Se at 3.23 to 3.68 Å", "Se1": "2 Se at 2.72 Å (180° apart) and 6 Ba (2 at 3.26 and 4 at 3.68 Å)", "Se2": "1 Se at 2.72 Å and 5 Ba at 3.23 to 3.45 Å"}, "shortest_distances_of_other_pairs_Å": {"Ba–Ba": 3.93}, "lowest_mixture_of_other_formulas": [{"formula": "BaSe", "space_group": "Fm-3m", "share_of_atoms": 0.6, "formation_energy_eV_per_atom": -2.395, "structure_is_from": "the Materials Project"}, {"formula": "BaSe3", "space_group": "P-42_1m", "share_of_atoms": 0.4, "formation_energy_eV_per_atom": -1.266, "structure_is_from": "the Materials Project"}], "energy_above_that_mixture_meV_per_atom": 70}, "structure": {"cell": {"a": 8.2, "b": 6.224, "c": 6.689, "beta": 100.14}, "sites": [["Ba", "4i", 0.3171, 1, 0.7666], ["Se", "2a", 0, 1, 0], ["Se", "4i", 0.287, 1, 0.2739]], "relaxed_in": "r²SCAN+rVV10", "before_relaxation": {"source": "a calculated one from the Alexandria database", "space_group": "P-1", "cell": {"a": 5.036, "b": 5.42, "c": 6.765, "alpha": 84.38, "beta": 80.78, "gamma": 75.05}, "sites": [["Ba", "2i", 0.3349, 0.2961, 0.2378], ["Se", "1a", 0, 0, 0], ["Se", "2i", 0.2779, 0.2914, 0.7322]]}}, "notes_on_the_results": {"notes": ["The crystal's relaxation began in space group P-1 with 5 atoms in the primitive cell, and ended within 0.03 Å of the higher symmetry of space group C2/m.", "Through its 8 Se, Ba shares faces with 3 Ba, edges with 9 Ba, and corners with 5 Ba.", "Another structure of this formula, one from Alexandria in space group P-1, lies 1 meV per atom above the crystal, which counts as a tie, and has nearly the same volume.", "No moments survive from a start with parallel spins.", "The band gap is indirect, from the zone-boundary point k = (0.5, 0.5, 0) to a point near k = (0.33, 0, 0.14). The least direct gap lies at the zone-boundary point k = (0.5, 0.5, 0). Here k is in the reciprocal axes of the conventional cell."]}, "run_times": {"relaxation_and_ground_state": ["The learned potential PET-MAD, first guess at the structure, which DFT may not use (5 atoms): 11 s on 4 vCPUs (Intel Xeon).", "r²SCAN+rVV10 single point (5 atoms, 60 k-points, spin-polarised): 13 s on 4 vCPUs (AMD EPYC).", "r²SCAN+rVV10 relaxation, 2 runs (5 atoms, 7 steps): 14 s (60 k-points) and 18 s (252 k-points) on 16 vCPUs (AMD EPYC).", "r²SCAN+rVV10 relaxation (5 atoms, 60 k-points, 6 steps): 18 s on 4 vCPUs (AMD EPYC).", "r²SCAN+rVV10 single point with band energies (5 atoms, 60 k-points, bands at 195 k-points): 10 s on 16 vCPUs (AMD EPYC).", "r²SCAN+rVV10 single point with band energies (5 atoms, 60 k-points, bands at 43 k-points): 11 s on 4 vCPUs (AMD EPYC).", "Together these used 15 vCPU-minutes."]}}